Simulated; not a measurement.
{"formula": "HgZnS2", "space_group": "Pmn2_1", "property": "large polarons", "method": {"name": "r²SCAN, by Fröhlich's model and Feynman's solution of it, from the band masses, the Born charges and the vibrations at Γ", "program": "dft", "known_error": "In our tests on six simple semiconductors and halides, the electrons' coupling lay within 20% of the value that follows from measurements in five (listed by Devreese, arXiv:cond-mat/0004497) and was half of it in CuCl (whose measured phonon we took from memory), and holes, edges of d or f bands and compounds of Pb, Bi or Po weren't tested."}, "notes": ["Spin–orbit coupling is left out. Where an edge is made of the levels of Hg, other than s levels, it can change that carrier's mass severalfold, and the other values change with the mass.", "Masses are in electron masses, at the polar phonons' energy from each band edge, and α is the Fröhlich coupling. The model leaves out short-range forces, which can trap a carrier whatever its α."], "caution": "Some of these results are doubtful; see the notes after them.", "values": {"electron_frohlich_coupling": 0.598, "electron_polaron_binding_meV": 16, "electron_polaron_mass_m_e": 0.14, "hole_frohlich_coupling": 1.25, "hole_polaron_binding_meV": 35, "hole_polaron_mass_m_e": 0.64, "mean_longitudinal_polar_phonon_meV": 26}, "structure": {"cell": {"a": 3.957, "b": 7.012, "c": 6.495}, "sites": [["Hg", "2a", 0, 0.1002, 0], ["Zn", "2a", 0, 0.4212, 0.4962], ["S", "2a", 0, 0.1066, 0.6062], ["S", "2a", 0, 0.4409, 0.1331]], "relaxed_in": "r²SCAN", "starting_structure": "a calculated one from the Alexandria database"}, "ground_state": {"method": "r²SCAN", "program": "dft", "energy_above_hull_meV_per_atom": 39, "magnetic_order": "none"}, "notes_on_the_results": {"notes": ["ε∞ is 6.89 and ε₀ is 13.6, and 1/ε∞ − 1/ε₀, as a mean over directions, is 0.0712. The longitudinal polar modes that screen most lie between 8 and 40 meV. One mean stands for them only roughly.", "Electrons, at Γ: the conductivity mass is 0.13, and α uses ⟨√m⟩² = 0.12. Summed over the polar modes, α is 0.60, and with a mean phonon of 27 meV the length √(ħ/2mω) is 34.1 Å. The polaron is bound by 16.0 meV, and its mass is 0.14.", "Holes, at Γ: the conductivity mass is 0.44, and α uses ⟨√m⟩² = 0.60. Summed over the polar modes, α is 1.25, and with a mean phonon of 28 meV the length √(ħ/2mω) is 15.2 Å. The polaron is bound by 35.1 meV, and its mass is 0.64. With the band's anisotropy, the coupling adds to the polaron's mass, to first order, as α = 2.08 would in a round band. By direction and band, the masses run from about 0.12 to 1.8 or more, so one mass stands for them only roughly. The band is no ellipsoid, and by a rough estimate its warping could change the polaron's mass by a tenth to a fifth.", "Each band within 0.12 eV of an edge is calculated out to 0.4 Å⁻¹ from it, and interpolated smoothly between the calculated directions. The conductivity mass is from the carriers' mean squared speed in those bands, by Boltzmann's weights. Their kT is set to two fifths of the phonons' energy, so that a parabolic band's current would be carried at that energy.", "For the coupling and the range of masses, a band is taken as a parabola in each direction, which understates α and the polaron's mass where it flattens further out. Where it doesn't reach the phonons' energy, the parabola is fitted where it comes nearest to that, and is rough. In the coupling, a split-off band counts by its Boltzmann factor at 300 K, or is left out if it's over 0.04 eV away and flat in some direction. A polaron's mass is the conductivity mass times the factor that Feynman's whole solution gives for the ellipsoid that best fits its band.", "With so narrow a calculated gap, ε∞ and a light band's mass can be far off, and the polarons' values with them.", "The remaining notes are on the crystal's structure and ground state.", "Another structure of this formula, one built by analogy in space group P-4m2, lies 5 meV per atom below the crystal.", "Without spin–orbit coupling, a narrow gap in r²SCAN of a compound of Sb, Te, Hg or Tl can be too wide as well as too narrow."]}, "run_times": {"this_property": ["r²SCAN DFPT Γ-point phonons, permittivity and Born charges with their ground state (8 atoms, 128 k-points, further k-points of its own for the field's response): 47 s on 16 vCPUs (Intel Xeon).", "r²SCAN single point with band energies (8 atoms, 128 k-points, bands at 56 k-points): 22 s on 4 vCPUs (Intel Xeon).", "Together these used 14 vCPU-minutes."]}}